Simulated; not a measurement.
{"formula": "Sr4CuTi3O12", "space_group": "Im-3m", "property": "magnetic ground state among collinear orders", "method": {"name": "r²SCAN", "program": "dft", "known_error": "On oxides and halides that come out as metals without a U in our tests, it told rightly whether a magnet has a net moment or is an antiferromagnet in 25 of 44, and gave moments to 32 of 38 that have no magnetic order. Its competing phases and elements may have used any of our builds. Put on one zero, their energies agreed within 0.13 meV per atom in nine of ten, but about one magnetic run in fifty ended in another state."}, "notes": ["The moments are spins alone, and a site's is that within a sphere whose radius is about 0.4 of its atom's shortest bond.", "A label such as O2 counts that element's sites, in the structure's order.", "The polarisation is averaged over about 0.1 eV.", "Without a U, r²SCAN can turn an insulating oxide or halide with moments into a metal.", "r²SCAN can give a metal moments that are too large, or that the real one lacks, and can choose the wrong order."], "caution": "Some of these results are doubtful; see the notes after them.", "structure": {"cell": {"a": 7.778}, "sites": [["Sr", "8c", 0.25, 0.25, 0.25], ["Cu", "2a", 0, 0, 0], ["Ti", "6b", 0, 0.5, 0.5], ["O", "12d", 0.25, 0, 0.5], ["O", "12e", 0.2504, 0, 0]], "relaxed_in": "r²SCAN", "starting_structure": "a calculated one from the Alexandria database"}, "values": {"magnetic_order": "ferromagnetic", "kind_of_order_is_decided_in_this_method": false, "net_moment_μB_per_formula_unit": 1.44, "magnetisation_T": 0.071, "site_moments_μB": {"Cu": 0.75, "O2": 0.09}, "spin_polarisation_at_fermi_level_percent": 0, "list_of_orders": [{"order": "spins opposed in all of the Cu–Cu pairs at 6.74 Å", "energy_meV_per_magnetic_atom": -0.2}, {"order": "parallel spins", "energy_meV_per_magnetic_atom": 0}, {"order": "spins opposed in half of the Cu–Cu pairs at 6.74 Å", "energy_meV_per_magnetic_atom": 4.9}, {"order": "no moments", "energy_meV_per_magnetic_atom": 80}]}, "ground_state": {"method": "r²SCAN", "program": "dft", "energy_above_hull_meV_per_atom": 56}, "notes_on_the_results": {"notes": ["By their coarse meshes of k-points, the list's energies can be several meV off.", "The magnetic order is undecided, since the lowest states are too close to rank with confidence. The values are for one of them.", "This is the lowest state found from 18 collinear starts. The list's distances and energies, per Cu, are from rougher runs with fewer k-points, on the structure relaxed from parallel spins. The differences below zero are too small for those runs to tell, and the lowest had no final run.", "The ground state's Fermi level lies about 1.5 eV below a gap of about 1.4 eV, with 3 holes between them for every 20 atoms. It isn't a half-metal: the minority spin has a gap of 0.19 eV, but the Fermi level lies 0.08 eV below it."]}}